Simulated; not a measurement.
{"formula": "Ba3Fe2ScO8", "space_group": "P2/c", "property": "relaxed structure and formation energy", "method": {"name": "r²SCAN+U (U = 2.5 eV on Fe)", "program": "dft", "known_error": "On oxides and halides with a U in our tests, it missed measured formation enthalpies by 0.03 eV per atom and volumes by 1% on average. Its competing phases and elements may have used any of our builds. Put on one zero, their energies agreed within 0.13 meV per atom in nine of ten, but about one magnetic run in fifty ended in another state."}, "notes": ["A learned potential took the relaxation's first steps, and DFT finished it. No distortion of lower symmetry was looked for, except any that an order of spins or orbitals brings, so the crystal may be unstable against one.", "The hull is built from a list of measured and predicted phases of these elements, in the same method. Most of those were relaxed by a learned potential and then loosely by DFT, which in a few left the potential's cell as it was.", "The energies of the metals with a U, and of O₂, F₂ and Cl₂, each have a shift that is fitted to measured formation enthalpies.", "The states at the Fermi level are averaged over about 0.1 eV.", "A label such as Ba1 counts that element's sites, in the structure's order.", "The formation energy is relative to bcc Ba, Fe's fitted energy, hcp Sc (ferromagnetic in r²SCAN, unlike the real metal; the moments lower that metal by about 40 meV per Sc atom) and O₂'s fitted energy.", "Our list of phases has no other structure of this formula, so none was compared.", "r²SCAN+U can choose the wrong magnetic order, or give one to a crystal that really has none."], "caution": "Some of these results are doubtful; see the notes after them.", "structure": {"cell": {"a": 7.449, "b": 5.843, "c": 10.078, "beta": 90.66}, "sites": [["Ba", "2e", 0, 0.1933, 0.25], ["Ba", "4g", 0.3448, 0.2525, 0.583], ["Fe", "4g", 0.2222, 0.254, 0.9162], ["Sc", "2f", 0.5, 0.2475, 0.25], ["O", "4g", 0.0133, 0.2044, 0.5867], ["O", "4g", 0.3209, 0.2566, 0.0869], ["O", "4g", 0.3312, 0.4976, 0.3367], ["O", "4g", 0.3341, 0.0031, 0.8334]], "relaxed_in": "r²SCAN+U (U = 2.5 eV on Fe)", "before_relaxation": {"source": "a calculated one from the Alexandria database", "space_group": "P-3m1", "cell": {"a": 5.893, "c": 7.549}, "sites": [["Ba", "1a", 0, 0, 0], ["Ba", "2d", "1/3", "2/3", 0.3454], ["Fe", "2d", "1/3", "2/3", 0.777], ["Sc", "1b", 0, 0, 0.5], ["O", "2d", "1/3", "2/3", 0.015], ["O", "6i", 0.1651, 0.8349, 0.6712]]}}, "values": {"formation_energy_eV_per_atom": -2.639, "energy_above_hull_meV_per_atom": 59, "band_gap_eV": 0.0, "states_at_fermi_level_per_eV_per_atom": 0.34, "unenhanced_sommerfeld_coefficient_mJ_per_K2_per_mol_of_atoms": 0.8, "density_g_per_cm3": 5.27, "volume_Å3_per_atom": 15.67, "magnetic_order": "ferromagnetic", "kind_of_order_is_decided_in_this_method": false, "net_moment_μB_per_formula_unit": 9.0, "dimensions_of_bonding": 3, "is_polar": false, "nearest_neighbours_Å": {"Fe–O": 1.78, "Sc–O": 2.1, "Ba–O": 2.49}, "neighbours": {"Ba1": "10 O at 2.85 to 3.39 Å [2 more O at 3.89 Å]", "Ba2": "10 O (1 at 2.49 and 9 at 2.87 to 3.04 Å)", "Fe": "4 O at 1.78 to 1.89 Å [FeO₄ tetrahedron, angles 103 to 124°]", "Sc": "6 O (2 at 2.10, 2 at 2.11 and 2 at 2.12 Å) [ScO₆ octahedron, angles 86 to 94°]", "O1": "1 Fe at 1.78 Å and 3 Ba (1 at 2.49, 1 at 2.85 and 1 at 3.39 Å)", "O2, O3 and O4": "1 Fe at 1.85 to 1.89 Å, 1 Sc at 2.10 to 2.12 Å (Fe–O–Sc 164 to 170°) and 4 Ba at 2.86 to 3.16 Å"}, "shortest_distances_of_other_pairs_Å": {"Ba–Fe": 3.23, "Ba–Sc": 3.56, "Fe–Sc": 3.93}, "lowest_mixture_of_other_formulas": [{"formula": "Ba2FeScO5", "space_group": "P2_1/m", "share_of_atoms": 0.643, "formation_energy_eV_per_atom": -2.97, "structure_is_by_analogy": true}, {"formula": "BaFeO3", "space_group": "R3m", "share_of_atoms": 0.357, "formation_energy_eV_per_atom": -2.208}], "energy_above_that_mixture_meV_per_atom": 59}, "notes_on_the_results": {"notes": ["The crystal's relaxation began in space group P-3m1 with 14 atoms in the primitive cell, and didn't keep that symmetry.", "Through its 10 O, Ba1 shares faces with 4 Ba and 2 Sc, edges with 4 Ba and 4 Fe, and corners with 6 Ba and 2 Fe. Through its 10 O, Ba2 shares faces with 5 Ba, 1 Fe and 3 Sc, edges with 1 Ba and 3 Fe, and corners with 9 Ba and 1 Fe. Through its 4 O, Fe shares a face with 1 Ba, edges with 5 Ba, and corners with 2 Ba and 3 Sc. Through its 6 O, Sc shares faces with 8 Ba, and corners with 6 Fe.", "The magnetic order is undecided, since an order that lay near or below parallel spins in rougher runs has no final run on this structure.", "Occupations of the d shells' natural orbitals, out of 1 for each spin, with U = 2.5 eV on Fe: Fe, majority 1.00 × 2, 0.99, 0.98, 0.90 and minority 0.27, 0.25, 0.23, 0.16, 0.14.", "The electrons with a U may settle in several states, and this is the lowest that a search found in this cell.", "Its Fermi level lies about 0.2 eV below a gap of about 2.2 eV, with 2 holes between them for every 28 atoms.", "The crystal comes out as a metal with its U, which suits insulators: a U favours moments, and an order of charges or orbitals that would open a gap can be missed."]}, "run_times": {"relaxation_and_ground_state": ["The learned potential PET-OMat, first guess at the structure, which DFT may not use (14 atoms): 16 s on 4 vCPUs (AMD EPYC).", "r²SCAN+U single point, 9 runs (14 atoms): from 9 s (48 k-points, spin-polarised) to 33 s (144 k-points, spin-polarised, light settings) on 4 vCPUs (AMD EPYC), summing to 2.8 min.", "r²SCAN+U single point, 22 runs (spin-polarised): from 7 s (14 atoms, 100 k-points, light settings) to 3.4 min (56 atoms, 144 k-points) on 16 vCPUs, summing to 18 min.", "r²SCAN+U search for the lowest filling of the orbitals, 3 runs (spin-polarised, light settings): from 12 s (14 atoms, 18 k-points) to 1.8 min (56 atoms, 4 k-points) on 4 vCPUs, summing to 2.3 min.", "r²SCAN+U relaxation, 5 runs (spin-polarised): from 21 s (14 atoms, 240 k-points, 5 steps) to 2.7 min (56 atoms, 54 k-points, 10 steps) on 16 vCPUs (AMD EPYC), summing to 7.5 min.", "r²SCAN+U single point with band energies, 2 runs (28 atoms, 200 k-points, spin-polarised): 44 s (bands at 5 k-points) and 96 s (bands at 164 k-points) on 16 vCPUs (AMD EPYC).", "Together these used 7.8 vCPU-hours."]}}